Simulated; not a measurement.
{"film": "amorphous In–Ga–Zn oxide (In:Ga:Zn = 2:1:1)", "defect": "two H in an oxygen vacancy", "method": "Plane-wave PAW DFT in VASP 6.6.1, with the potentials In_d, Ga_d_GW, Zn, O and H, at 450 eV, in a periodic amorphous cell of about 72 metal atoms, made self-consistent at the one k-point (¼, ¼, ¼). Each run begins with a rough one in PBEsol, which in a charged cell gives a BRMIX warning, as it starts from neutral atoms. Every run is a single point at a structure that r²SCAN relaxed in our DFT code, in a cell that a learned potential had quenched. A defect's structure is a minimum from a search about one site. It needn't be the lowest there, nor its charge the stable one. The cell has one defect for about 100 O, and a uniform background cancels any charge. Its O are matched to the perfect film's by the least movement, which also names any vacant site, and a distance from the defect is from the nearest of that site and its H. r²SCAN and LAK are meta-GGAs, and HSE06 is a screened hybrid. A quadrupole coupling, as NMR sees it, is C_Q = eQV_zz/h, where V_zz is the largest principal value in size of the electric field gradient at the nucleus, with the atoms at rest and no spin. η is that tensor's asymmetry, from 0 to 1, and near 1 the sign of C_Q means little. Q is 2.85783 for ²H, −25.58 for ¹⁷O, 772 for ¹¹⁵In, 107 for ⁷¹Ga and 122 for ⁶⁷Zn, in mb (Pyykkö, Mol. Phys. 116, 1328, 2018), the last good to 8%. The cores are frozen, so their polarisation is left out. The atoms described are any H, any hydroxyl's O, the nearest metal to any H on metal and, where electrons are trapped, the nearby metal or pair of metals whose spheres gain most s electrons in r²SCAN. Beside an H, those must also match the metals that hold the electrons in our DFT code. If that leaves no O or no metal, the most changed one is added, which is that within 4 Å whose 1s level the defect moves most, up or down. In, Ga and Zn count as bonded to O within 2.65, 2.35 and 2.5 Å, and to H within 2.45, 2.2 and 2.25, and H to O within 1.3.", "film's_making": "The film is modelled by 8 cubic, periodic and stoichiometric cells of 171 atoms, with no surface and no hydrogen of their own. A learned potential cooled each from a melt, at 10 K/ps from 1,900 to 700 K, at no pressure. r²SCAN relaxed the cells to zero pressure, though a cube keeps a shear stress of about 1 GPa, and aged them: it put a vacancy (neutral, and +2) or a proton at each O, or a hydride beside each metal atom, relaxed, undid that and relaxed again, and kept any form that was over 0.04 eV lower with no O–O or metal–metal bond. A wider search can still find lower ones. A sputtered or ALD film isn't made so, and its structure may differ.", "known_errors": "Against PySCF's r²SCAN with all electrons in 11 small molecules, the gradients at In, Ga and Zn were on average 10 to 12% too small with the usual potentials, and 2 to 4% with semicore ones, which free the next s and p shells. With either they were about 4% too small at O, and 3% too large at H. In four cells of amorphous InGaZnO₄, semicore potentials raised In's by 10%, Ga's by 9% and Zn's by 4%. No value here is corrected for that. In five defects' cells with the usual potentials, a cutoff of 600 eV or four k-points moved an element's in r²SCAN by under 1% on average. No larger cell was tried, and no second code has repeated a film.", "lab_check": "Against seven measured couplings of Zn, Ga and O in crystalline oxides and hydroxides, r²SCAN's median miss was 20%, which misses our bar of 15%, LAK's 20% and HSE06's 18%. r²SCAN's were 20 to 26% too small at three Ga, 43% at the one Zn, and up to 17% too large at three O. With semicore potentials, which we tried afterwards, its median miss was 18%. We found none at In or H, or in a film.", "series": "Quadrupole couplings: pairs of H in oxygen vacancies in amorphous In–Ga–Zn oxide (In:Ga:Zn = 2:1:1)", "cell": {"name": "cell 8, site 147", "atoms_with_no_defect": "In36 Ga18 Zn18 O99", "side_Å": 12.94, "film's_density_g/cm³": 6.1}, "charge": "0", "hydrogen_is": "two H on metals", "metals_about_the_vacant_site_in_the_perfect_film": "InGa2Zn", "atoms_within_4_Å_of_the_defect_or_described_below,_by_their_numbers_in_this_cell,_xyz_in_Å": "the vacant site: 0.02 -0.13 0.26; H 170: 0.00 0.00 0.00; H 171: 0.47 -1.14 -2.40; Ga 45: 1.07 0.35 1.49; Zn 65: -1.63 -0.35 0.81; In 32: 1.82 -0.69 -3.49; In 34: -0.82 -2.46 -2.50; In 14: 0.52 1.46 -1.22; O 90: -0.65 0.60 2.30; O 168: 0.60 -3.16 -1.07; O 155: -0.96 0.87 -2.52; O 121: 2.50 -0.37 0.52; O 74: 1.29 2.15 0.70; O 101: -1.93 -1.56 -0.98; O 127: 0.66 -1.51 -5.07; O 105: 2.38 0.98 -2.17; O 158: 3.27 -1.76 -2.18; O 122: -1.47 -2.29 1.49; Ga 47: -0.04 -3.18 0.60; O 97: -2.28 -1.56 -3.74; O 106: -3.27 0.42 0.03; O 110: 1.78 -0.47 3.03; O 118: -1.55 2.93 -0.10; O 119: 1.41 1.16 -4.71; O 91: 1.40 -2.96 1.64; In 1: -2.80 -0.01 -2.28; In 4: 2.70 -3.69 -1.28; O 134: 1.37 -4.33 -4.06; O 153: -1.19 -4.44 -3.12; Ga 46: 0.90 -3.30 -5.47; In 10: -0.51 2.10 -4.16; In 18: 3.89 -0.04 -1.00; In 7: -0.07 3.70 1.19; In 2: -1.54 -1.15 -5.74; In 28: 3.21 -1.86 1.82; O 147: 3.74 -0.54 -4.55", "nuclei": [{"nucleus": "²H of atom 170", "is": "an H on metal", "neighbours_(and_how_many_O_each_metal_has)": "Zn at 1.85 Å (4 O), Ga at 1.87 Å (4 O), In at 1.97 Å (4 O); nearest O at 2.46 and 2.58 Å", "C_Q_MHz": {"r²SCAN": -0.032, "LAK": -0.033, "HSE06": -0.033}, "η": {"r²SCAN": 0.67, "LAK": 0.67, "HSE06": 0.66}}, {"nucleus": "²H of atom 171", "is": "an H on metal", "neighbours_(and_how_many_O_each_metal_has)": "In at 1.79 Å (5 O), In at 1.86 Å (4 O); nearest O at 2.42 and 2.47 Å", "C_Q_MHz": {"r²SCAN": 0.076, "LAK": 0.078, "HSE06": 0.078}, "η": {"r²SCAN": 0.33, "LAK": 0.33, "HSE06": 0.33}}, {"nucleus": "¹⁷O of atom 91", "is": "the most changed O within 4 Å", "neighbours_(and_how_many_O_each_metal_has)": "Ga at 1.79 Å (4 O), Ga at 1.89 Å (5 O), In at 2.13 Å (6 O)", "from_the_defect_Å": 3.44, "in_the_perfect_film": "Ga at 1.85 Å (4 O), Ga at 1.89 Å (5 O), In at 2.36 Å (6 O), In at 2.39 Å (6 O)", "moved_from_there_Å": 0.95, "in_the_perfect_film_in_r²SCAN": {"C_Q_MHz": -3.05, "η": 0.55}, "C_Q_MHz": {"r²SCAN": 4.5, "LAK": 4.2, "HSE06": 4.7}, "η": {"r²SCAN": 0.38, "LAK": 0.39, "HSE06": 0.38}}, {"nucleus": "⁶⁷Zn of atom 65", "is": "the nearest metal to an H on metal", "neighbours": "O at 1.98, 2.02, 2.06 and 2.19 Å; H at 1.85 Å; nearest metal Ga at 2.87 Å", "from_the_defect_Å": 1.75, "in_the_perfect_film": "O at 1.92, 1.95, 1.97 and 2.10 Å; nearest metal Ga at 2.85 Å", "moved_from_there_Å": 0.57, "in_the_perfect_film_in_r²SCAN": {"C_Q_MHz": 26.7, "η": 0.36}, "C_Q_MHz": {"r²SCAN": 20.3, "LAK": 20.5, "HSE06": 20.3}, "η": {"r²SCAN": 0.66, "LAK": 0.66, "HSE06": 0.7}}, {"nucleus": "¹¹⁵In of atom 32", "is": "the nearest metal to an H on metal", "neighbours": "O at 2.13, 2.19, 2.20, 2.23 and 2.25 Å; H at 1.79 Å; nearest metal In at 2.93 Å", "from_the_defect_Å": 1.79, "in_the_perfect_film": "O at 2.12, 2.14, 2.20, 2.21, 2.27 and 2.34 Å; nearest metal In at 2.97 Å", "moved_from_there_Å": 0.33, "in_the_perfect_film_in_r²SCAN": {"C_Q_MHz": 203, "η": 0.83}, "C_Q_MHz": {"r²SCAN": 212, "LAK": 211, "HSE06": 220}, "η": {"r²SCAN": 0.55, "LAK": 0.57, "HSE06": 0.54}}], "other_atoms_within_4_Å": {"columns": "the atom (and its neighbours), its distance from the defect in Å, C_Q in MHz in the perfect film in r²SCAN, the same here in r²SCAN, LAK and HSE06, and η here in r²SCAN", "rows": ["Ga 45 (4 O and 1 H, was 5 O) 1.70 -21.6 33.5 33.7 34.7 0.45", "In 34 (4 O and 1 H, was 5 O) 1.86 185 220 217 230 0.28", "In 14 (4 O and 1 H, was 6 O) 1.97 233 208 207 217 0.51", "O 90 (Ga2Zn, was Ga2Zn2) 2.27 -3.05 4.95 4.67 5.12 0.54", "O 168 (In2Ga, was In3Ga) 2.42 2.00 6.07 5.69 6.31 0.40", "O 155 (In3) 2.47 -3.00 5.57 5.20 5.81 0.46", "O 121 (In2Ga) 2.51 4.60 -4.45 -4.20 4.71 0.98", "O 74 (In3Ga) 2.60 -2.04 1.65 1.59 1.73 0.90", "O 101 (In3Zn, was In3Ga) 2.68 2.65 2.32 2.19 2.48 0.59", "O 127 (In2GaZn, was In3GaZn) 2.70 1.57 3.08 2.90 3.23 0.43", "O 105 (In4) 2.86 2.85 -3.28 -3.12 -3.44 0.36", "O 158 (In4) 2.87 1.29 -1.22 -1.27 -1.21 0.41", "O 122 (In2GaZn) 2.90 1.65 2.13 2.02 2.17 0.82", "Ga 47 (4 O, was 5 O) 3.07 -16.5 20.6 20.6 21.4 0.61", "O 97 (In3, was In4) 3.09 -3.17 3.68 3.44 3.86 0.49", "O 106 (In2GaZn) 3.30 -1.60 2.27 2.08 2.34 0.55", "O 110 (In3Ga) 3.30 -4.43 -3.86 -3.74 -3.95 0.75", "O 118 (In3, was In4) 3.32 2.05 3.04 2.77 3.26 0.49", "O 119 (In3Zn) 3.39 2.44 2.54 2.35 2.61 0.25", "In 1 (6 O) 3.47 -216 197 196 206 0.82", "In 4 (5 O, was 6 O) 3.56 -168 174 170 -183 0.99", "O 134 (InGa2) 3.71 4.77 -4.47 -4.23 -4.63 0.69", "O 153 (In3Ga) 3.77 1.91 1.69 1.54 1.78 0.70", "Ga 46 (4 O) 3.77 22.6 15.9 16.1 16.6 0.62", "In 10 (6 O) 3.81 133 -150 -150 -155 0.81", "In 18 (6 O) 3.85 132 104 104 110 0.69", "In 7 (5 O) 3.89 -221 -192 -190 -203 0.37", "In 2 (6 O) 3.90 -203 -108 -107 -114 0.40", "In 28 (6 O) 3.95 360 129 127 134 0.45", "O 147 (In3Zn) 3.95 2.73 2.62 2.50 2.76 0.82"]}, "run_times": ["r²SCAN ground state, with core levels and field gradients, in VASP, 2 runs (171 to 172 atoms): 584 to 1,074 s each on 16 vCPUs (AMD EPYC, Intel Xeon).", "LAK ground state, with core levels and field gradients, in VASP (172 atoms): 813 s on 16 vCPUs (AMD EPYC).", "HSE06 ground state, with core levels and field gradients, in VASP (172 atoms): 3,015 s on 16 vCPUs (AMD EPYC)."]}